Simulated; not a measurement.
{"formula": "La2CoIn8", "space_group": "P4/mmm", "property": "relaxed structure and formation energy", "method": {"name": "r²SCAN", "program": "dft", "known_error": "On magnetic metals in our tests, it missed measured formation enthalpies by 0.08 eV per atom and volumes by 2% on average. Its competing phases and elements may have used any of our builds. Put on one zero, their energies agreed within 0.13 meV per atom in nine of ten, but about one magnetic run in fifty ended in another state."}, "notes": ["A learned potential took the relaxation's first steps, and DFT finished it. No distortion of lower symmetry was looked for, except any that an order of spins or orbitals brings, so the crystal may be unstable against one.", "The hull is built from a list of measured and predicted phases of these elements, in the same method. Most of those were relaxed by a learned potential and then loosely by DFT, which in a few left the potential's cell as it was.", "In our tests the cohesive energies of 22 transition metals missed by 0.4 eV per atom on average, and a compound carries its elements' errors in proportion.", "The states at the Fermi level are averaged over about 0.1 eV.", "A label such as In1 counts that element's sites, in the structure's order.", "The formation energy is relative to double hcp La, ferromagnetic fcc Co (lower in r²SCAN than its usual form) and tetragonal In.", "Our list of phases has no other structure of this formula, so none was compared.", "r²SCAN puts the magnetic metals Cr, Fe and Co too low in energy beside many of their compounds, so one that has been made can seem unstable, most of all where that element is among its competing phases. In our tests, the formation energies of CoSb, Co₂P, Zr₂Co, HfCo₂, FeGe, FeSi and Cr₃Si lay about 0.1 to 0.2 eV per atom above measured ones, but those of Pt's alloys with Cr or Fe (CrPt₃, FePt, FePt₃ and Fe₃Pt) lay about as far below."], "caution": "Some of these results are doubtful; see the notes after them.", "structure": {"cell": {"a": 4.692, "c": 12.416}, "sites": [["La", "2g", 0, 0, 0.304], ["Co", "1a", 0, 0, 0], ["In", "2e", 0, 0.5, 0.5], ["In", "2h", 0.5, 0.5, 0.3045], ["In", "4i", 0, 0.5, 0.1152]], "relaxed_in": "r²SCAN", "before_relaxation": {"source": "a calculated one, made by putting other elements into a structure from the Materials Project or the Crystallography Open Database and relaxing it with the learned potential PET-OMat", "space_group": "P4/mmm", "cell": {"a": 4.725, "c": 12.468}, "sites": [["La", "2g", 0, 0, 0.3032], ["Co", "1a", 0, 0, 0], ["In", "2e", 0, 0.5, 0.5], ["In", "2h", 0.5, 0.5, 0.3085], ["In", "4i", 0, 0.5, 0.1155]]}}, "values": {"formation_energy_eV_per_atom": -0.426, "energy_above_hull_meV_per_atom": 14, "cohesive_energy_eV_per_atom": 3.32, "band_gap_eV": 0.0, "states_at_fermi_level_per_eV_per_atom": 0.39, "unenhanced_sommerfeld_coefficient_mJ_per_K2_per_mol_of_atoms": 0.92, "density_g_per_cm3": 7.62, "volume_Å3_per_atom": 24.85, "magnetic_order": "antiferromagnetic", "kind_of_order_is_decided_in_this_method": true, "net_moment_μB_per_formula_unit": 0.0, "dimensions_of_bonding": 3, "is_polar": false, "nearest_neighbours_Å": {"Co–In": 2.75, "In–In": 2.86, "La–In": 3.32}, "neighbours": {"La": "12 In (8 at 3.32 and 4 at 3.38 Å)", "Co": "8 In at 2.75 Å [cube]", "In1": "8 In (4 at 3.32 and 4 at 3.38 Å) and 4 La at 3.38 Å [cuboctahedron]", "In2": "4 La at 3.32 Å and 8 In (4 at 3.32 and 4 at 3.38 Å) [cuboctahedron]", "In3": "2 Co at 2.75 Å, 7 In (1 at 2.86 and 6 at 3.32 Å) and 2 La at 3.32 Å"}, "shortest_distances_of_other_pairs_Å": {"La–Co": 3.77}, "lowest_mixture_of_other_formulas": [{"formula": "LaIn3", "space_group": "P6_3/mmc", "share_of_atoms": 0.485, "formation_energy_eV_per_atom": -0.598, "structure_is_by_analogy": true}, {"formula": "LaIn6", "space_group": "P4/nbm", "share_of_atoms": 0.424, "formation_energy_eV_per_atom": -0.353, "structure_is_by_analogy": true}, {"formula": "Co", "share_of_atoms": 0.091}], "energy_above_that_mixture_meV_per_atom": 14}, "notes_on_the_results": {"notes": ["The relaxed crystal is itself among the listed phases, one built by analogy with a form of Pr₂CoIn₈.", "Only some starts reach its moments, and DFT often gives such a metal moments that the real one lacks, so this one's may not be real."]}, "run_times": {"relaxation_and_ground_state": ["The learned potential PET-OMat, first guess at the structure, which DFT may not use (11 atoms): 7 s on 4 vCPUs (AMD EPYC).", "r²SCAN single point, 7 runs (11 atoms): from 10 s (128 k-points, light settings) to 30 s (128 k-points, spin-polarised, light settings) on 4 vCPUs (AMD EPYC), summing to 2.4 min.", "r²SCAN single point, 6 runs (22 atoms, spin-polarised): from 11 s (64 k-points, light settings) to 36 s (192 k-points) on 16 vCPUs (AMD EPYC), summing to 1.9 min.", "r²SCAN relaxation, 6 runs: from 14 s (11 atoms, 324 k-points, 4 steps) to 28 s (11 atoms, 128 k-points, spin-polarised, 5 steps) on 16 vCPUs (AMD EPYC), summing to 2.3 min.", "r²SCAN single point with band energies (22 atoms, 192 k-points, bands at 63 k-points, spin-polarised): 70 s on 16 vCPUs (AMD EPYC).", "Together these used 96 vCPU-minutes."]}}